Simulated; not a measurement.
{"material": "amorphous SiO₂/largely crystalline HfO₂ with an oxide layer of 75% Rb and 25% Mg", "family": "dipole layers between amorphous silica and largely crystalline hafnia", "design": {"dopant": "Rb", "codopant": "Mg", "share": 25}, "added_cations_1e14_per_cm2": {"Mg": 1.81, "Rb": 5.44}, "method": "Learned potentials made this structure. NEP89 quenched the two films, and PET-MAD relaxed them, and then, with every mass set to 25 u, melted the middle of the stack at 5000 K, held it at 3200 K for 4.5 ps, cooled it to 1400 K in 9 ps and then to 100 K, and relaxed it. r²SCAN at 500 eV (PAW, Γ point, dipole correction) then relaxed it for up to 12 steps, towards 0.12 eV/Å. Atoms tagged 0 stayed where the potentials put them, and those tagged 2 moved as one body. The undoped stacks' and crystalline oxides' values were calculated beforehand in the DFT code, with the same PAW files. A threshold shift is the vacuum step of a blank, which is the same stack with a layer of HfO₂, less this stack's.", "check_against_measurements": "This method missed its check: for six elements, differences between mean shifts were 0.32 V off, where 0.25 was allowed and predicting no change gives 0.44. That supports a large change's direction, and not its size. The other quantities are unchecked. No measured shift was compared for Rb.", "limits": "There is no silicon channel, gate metal or fixed charge, and the layer was put at the interface by hand. The potentials have no explicit long-range electrostatics. PET-MAD's energies favour large dipoles more than r²SCAN's do, so it probably exaggerates differences between layers. The slab's free faces can set its gap. The melt's height is fixed by an assumed volume for each oxide, which the added thickness mostly repeats.", "note": "This is one small glass. Its step scatters from glass to glass by 0.6 to 1.2 V, depending on the layer, so only the mean of many is a prediction. A state's shares are as the DFT code divides it among the atoms, and another division would give other shares.", "zero_of_the_shifts": "The blank only adds HfO₂ to HfO₂, which should shift nothing, yet its vacuum step lies 0.26 ± 0.05 V from that of the stack with no layer, for an unknown cause. So the zero of these shifts is unsure by about that much, and those from the blank were mostly more negative than the measured ones.", "threshold_shift_of_all_cells_V": {"mean": -1.719, "standard_error": 0.12, "cells": 122, "mean_from_the_stack_with_no_layer": -1.463}, "r2SCAN": {"vacuum_step_hafnia_less_silica_eV": -1.413, "slab_gap_eV": 2.834, "highest_filled_state_shares": {"O": 0.94, "Si": 0.04, "Hf": 0.0, "Rb": 0.02, "Mg": 0.0}, "lowest_empty_state_shares": {"O": 0.39, "Si": 0.0, "Hf": 0.61, "Rb": 0.0, "Mg": 0.0}, "threshold_shift_V": -0.107, "largest_force_left_eV_per_angstrom": 0.085, "dopants": {"Mg": {"effective_coordination_number": 4.2, "oxygen_bond_angstrom": 1.983, "share_of_its_oxygens_on_Si": 0.33, "share_of_its_oxygens_on_Hf": 0.67}, "Rb": {"effective_coordination_number": 5.59, "oxygen_bond_angstrom": 2.936, "share_of_its_oxygens_on_Si": 0.62, "share_of_its_oxygens_on_Hf": 0.59}}, "Si_O_Si_bridges": 42, "oxygens_on_one_Si": 12, "O_O_bonds": 0}, "structure_from_the_learned_potentials": {"cell_angstrom": [10.5, 10.5, 29.0], "elements": "O Si O Si O O O Si O O Si Si O O Si Si O Si O Si O O O O O O Si O O Si Si O Si O O O O O O O O O Si O Si Si Si Si O O O O O O O O Si Si O O O O Si Si O O Si O O O O Si O O Hf O Hf O O O O O O O Hf Hf O Hf O O O O O O O O O O O Hf O Hf O O O Hf Hf O Hf O Hf O O O O Hf O O O O O Hf Hf Hf O Hf O Hf O O O O O Hf Hf O Hf Hf Hf O Hf O Hf O Rb Mg O O O Rb Mg Rb Rb Rb Rb O O", "tags": "1001101011100111000101100011100111001000000110010111100010001011001111101211211111111112221221112222222121112221222121212221111122212112222111221111111111111", "positions_angstrom": [[6.72, 3.92, 11.323], [8.084, 5.656, 6.53], [2.458, 1.23, 7.726], [1.258, 0.804, 12.158], [4.114, 6.283, 9.927], [4.621, 7.228, 5.435], [2.353, 2.951, 9.8], [8.967, 0.831, 7.114], [1.698, 7.724, 20.099], [2.782, 5.847, 14.89], [2.778, 3.23, 11.316], [7.81, 8.662, 6.732], [7.625, 8.585, 8.365], [8.191, 7.069, 10.337], [3.076, 6.269, 11.178], [7.91, 8.632, 9.963], [8.011, 5.58, 8.158], [2.859, 3.557, 5.697], [8.404, 7.239, 6.203], [0.76, 8.08, 18.786], [5.014, 1.647, 7.173], [8.966, 8.661, 16.881], [8.873, 2.716, 12.281], [6.356, 9.006, 6.1], [0.539, 3.223, 7.895], [4.599, 8.04, 7.898], [5.811, 2.674, 10.89], [9.122, 4.739, 10.556], [5.193, 6.781, 14.824], [5.016, 5.669, 5.849], [3.93, 6.607, 8.325], [6.918, 9.224, 11.105], [1.225, 7.381, 9.138], [2.554, 4.808, 11.62], [9.648, 1.973, 6.166], [4.716, 5.544, 7.427], [0.795, 0.582, 10.598], [10.43, 6.488, 8.882], [6.643, 5.344, 5.765], [5.637, 10.237, 8.688], [2.336, 6.854, 8.082], [2.965, 3.714, 7.309], [6.07, 1.26, 8.32], [5.366, 9.923, 13.067], [4.086, 5.934, 13.948], [10.417, 3.417, 6.376], [4.815, 8.59, 6.369], [9.039, 1.539, 13.408], [9.85, 0.458, 8.409], [9.309, 9.372, 10.366], [10.461, 0.759, 13.14], [2.354, 10.238, 12.516], [1.807, 7.169, 10.677], [3.967, 4.629, 5.102], [7.546, 1.38, 7.673], [0.984, 8.976, 8.974], [6.625, 10.398, 12.21], [3.644, 0.997, 6.584], [3.87, 9.921, 6.154], [9.304, 4.615, 6.145], [4.316, 2.834, 11.493], [1.226, 3.705, 5.394], [8.948, 5.937, 9.447], [8.24, 4.149, 11.821], [8.76, 9.914, 6.327], [3.258, 1.998, 5.338], [10.49, 10.124, 9.584], [7.908, 0.328, 13.196], [5.864, 2.547, 9.312], [8.122, 5.15, 13.094], [1.851, 2.343, 12.287], [2.073, 2.758, 8.261], [8.202, 5.845, 19.662], [3.222, 9.104, 22.076], [6.798, 5.308, 14.644], [6.189, 0.285, 18.733], [1.47, 7.99, 22.362], [0.16, 9.594, 19.042], [3.458, 10.374, 19.055], [1.392, 2.126, 20.074], [9.124, 2.192, 14.879], [1.73, 8.031, 17.479], [6.363, 5.874, 17.796], [9.428, 4.134, 17.719], [3.308, 1.72, 19.531], [2.965, 6.039, 19.795], [6.778, 3.042, 18.256], [10.22, 0.077, 23.464], [8.469, 4.175, 23.89], [4.968, 4.174, 23.898], [7.12, 8.335, 18.648], [8.472, 1.369, 23.839], [1.472, 9.429, 23.888], [6.351, 1.3, 11.492], [4.7, 8.546, 17.048], [4.78, 5.006, 19.934], [10.219, 9.105, 22.075], [8.469, 9.427, 23.89], [4.97, 6.617, 23.841], [3.221, 5.324, 23.466], [10.217, 1.327, 21.88], [3.222, 0.074, 23.467], [1.467, 6.618, 23.833], [8.772, 2.823, 20.231], [1.466, 1.37, 23.837], [10.216, 0.953, 19.762], [9.791, 4.736, 19.557], [1.358, 4.932, 19.73], [6.72, 0.075, 23.467], [3.222, 3.855, 22.076], [8.468, 2.739, 22.364], [9.562, 1.331, 17.905], [6.716, 3.856, 22.077], [3.222, 1.328, 21.884], [4.97, 9.426, 23.894], [8.234, 2.624, 16.709], [6.715, 6.578, 21.885], [3.693, 2.828, 17.919], [6.718, 9.106, 22.074], [10.165, 6.875, 18.57], [10.22, 6.577, 21.88], [8.469, 7.99, 22.364], [6.718, 5.324, 23.468], [3.252, 7.434, 16.314], [5.04, 2.382, 20.3], [8.157, 10.074, 17.975], [4.959, 4.633, 13.632], [5.049, 9.152, 18.822], [1.473, 4.176, 23.89], [3.221, 6.578, 21.883], [4.973, 1.368, 23.843], [3.704, 6.906, 12.561], [8.471, 6.616, 23.834], [5.137, 4.357, 18.127], [8.226, 6.864, 17.674], [10.221, 3.853, 22.075], [4.97, 7.988, 22.365], [1.472, 2.739, 22.363], [10.221, 5.324, 23.463], [8.077, 6.383, 15.69], [6.925, 1.772, 19.807], [8.36, 0.214, 19.989], [4.969, 2.738, 22.367], [6.718, 1.33, 21.883], [4.852, 1.865, 14.801], [6.332, 6.363, 19.925], [4.819, 7.726, 20.202], [6.788, 3.688, 15.69], [7.45, 0.774, 16.555], [6.772, 8.946, 15.15], [3.633, 9.072, 13.295], [0.792, 10.301, 15.947], [1.506, 4.037, 16.636], [3.561, 9.858, 9.966], [10.274, 6.954, 13.74], [3.492, 5.805, 17.816], [2.785, 8.674, 14.921]]}, "structure_after_r2SCAN": {"cell_angstrom": [10.5, 10.5, 29.0], "elements": "O Si O Si O O O Si O O Si Si O O Si Si O Si O Si O O O O O O Si O O Si Si O Si O O O O O O O O O Si O Si Si Si Si O O O O O O O O Si Si O O O O Si Si O O Si O O O O Si O O Hf O Hf O O O O O O O Hf Hf O Hf O O O O O O O O O O O Hf O Hf O O O Hf Hf O Hf O Hf O O O O Hf O O O O O Hf Hf Hf O Hf O Hf O O O O O Hf Hf O Hf Hf Hf O Hf O Hf O Rb Mg O O O Rb Mg Rb Rb Rb Rb O O", "tags": "1001101011100111000101100011100111001000000110010111100010001011001111101211211111111112221221112222222121112221222121212221111122212112222111221111111111111", "positions_angstrom": [[6.786, 3.861, 11.312], [8.084, 5.656, 6.53], [2.458, 1.23, 7.726], [1.318, 0.758, 12.141], [4.122, 6.234, 9.91], [4.621, 7.228, 5.435], [2.34, 2.945, 9.797], [8.967, 0.831, 7.114], [1.905, 7.544, 20.017], [2.929, 5.686, 14.824], [2.77, 3.226, 11.308], [7.81, 8.662, 6.732], [7.625, 8.585, 8.365], [8.204, 7.056, 10.333], [3.094, 6.241, 11.166], [7.921, 8.617, 9.956], [8.011, 5.58, 8.158], [2.859, 3.557, 5.697], [8.404, 7.239, 6.203], [0.972, 7.907, 18.704], [5.014, 1.647, 7.173], [9.175, 8.467, 16.772], [8.972, 2.608, 12.134], [6.356, 9.006, 6.1], [0.539, 3.223, 7.895], [4.599, 8.04, 7.898], [5.814, 2.663, 10.889], [9.164, 4.702, 10.5], [5.32, 6.663, 14.776], [5.016, 5.669, 5.849], [3.93, 6.607, 8.325], [6.918, 9.209, 11.082], [1.227, 7.38, 9.142], [2.517, 4.799, 11.616], [9.648, 1.973, 6.166], [4.716, 5.544, 7.427], [0.845, 0.553, 10.583], [10.43, 6.488, 8.882], [6.643, 5.344, 5.765], [5.637, 10.237, 8.688], [2.336, 6.854, 8.082], [2.965, 3.714, 7.309], [6.07, 1.26, 8.32], [5.431, 9.845, 13.099], [4.225, 5.818, 13.877], [10.417, 3.417, 6.376], [4.815, 8.59, 6.369], [9.11, 1.48, 13.312], [9.85, 0.458, 8.409], [9.309, 9.377, 10.364], [10.516, 0.661, 13.105], [2.439, 10.223, 12.522], [1.839, 7.169, 10.675], [3.967, 4.629, 5.102], [7.546, 1.38, 7.673], [0.984, 8.976, 8.974], [6.636, 10.369, 12.195], [3.644, 0.997, 6.584], [3.87, 9.921, 6.154], [9.304, 4.615, 6.145], [4.318, 2.881, 11.459], [1.226, 3.705, 5.394], [8.956, 5.929, 9.44], [8.324, 4.059, 11.758], [8.76, 9.914, 6.327], [3.258, 1.998, 5.338], [10.493, 10.121, 9.582], [7.948, 0.311, 13.127], [5.87, 2.537, 9.314], [8.264, 5.0, 13.073], [1.873, 2.311, 12.281], [2.073, 2.758, 8.261], [8.428, 5.675, 19.611], [3.443, 8.89, 21.975], [6.932, 5.164, 14.597], [6.422, 0.089, 18.63], [1.69, 7.776, 22.26], [0.361, 9.419, 18.925], [3.688, 10.192, 18.972], [1.612, 1.936, 19.981], [9.203, 2.182, 14.756], [1.955, 7.842, 17.414], [6.588, 5.682, 17.742], [9.607, 4.01, 17.632], [3.526, 1.53, 19.443], [3.195, 5.871, 19.69], [6.981, 2.842, 18.179], [10.441, -0.137, 23.363], [8.69, 3.961, 23.789], [5.188, 3.96, 23.796], [7.335, 8.151, 18.551], [8.692, 1.155, 23.738], [1.693, 9.215, 23.787], [6.266, 1.27, 11.521], [4.922, 8.423, 16.924], [4.981, 4.8, 19.834], [10.44, 8.89, 21.974], [8.689, 9.212, 23.789], [5.19, 6.403, 23.739], [3.442, 5.11, 23.365], [10.438, 1.113, 21.778], [3.443, -0.14, 23.366], [1.688, 6.404, 23.732], [8.997, 2.628, 20.128], [1.686, 1.156, 23.736], [10.423, 0.792, 19.654], [10.007, 4.564, 19.483], [1.589, 4.758, 19.61], [6.941, -0.139, 23.365], [3.443, 3.641, 21.974], [8.689, 2.525, 22.263], [9.767, 1.192, 17.799], [6.937, 3.642, 21.976], [3.442, 1.114, 21.783], [5.191, 9.211, 23.792], [8.401, 2.478, 16.635], [6.935, 6.364, 21.783], [3.906, 2.629, 17.82], [6.938, 8.892, 21.973], [10.377, 6.703, 18.492], [10.44, 6.363, 21.779], [8.689, 7.776, 22.263], [6.939, 5.11, 23.367], [3.476, 7.274, 16.233], [5.258, 2.178, 20.205], [8.386, 9.889, 17.866], [5.106, 4.528, 13.553], [5.275, 8.967, 18.712], [1.693, 3.962, 23.789], [3.442, 6.364, 21.782], [5.194, 1.154, 23.741], [3.803, 6.828, 12.524], [8.692, 6.402, 23.733], [5.348, 4.165, 18.022], [8.44, 6.678, 17.597], [10.442, 3.639, 21.974], [5.19, 7.774, 22.264], [1.692, 2.525, 22.262], [10.442, 5.11, 23.362], [8.246, 6.199, 15.622], [7.132, 1.568, 19.714], [8.588, 0.025, 19.883], [5.19, 2.523, 22.266], [6.939, 1.116, 21.781], [4.965, 1.774, 14.697], [6.541, 6.161, 19.823], [5.025, 7.53, 20.087], [6.881, 3.557, 15.664], [7.683, 0.607, 16.451], [7.035, 8.779, 14.998], [3.7, 8.999, 13.265], [0.918, 10.094, 15.823], [1.721, 3.863, 16.625], [3.571, 9.864, 9.951], [10.644, 6.551, 13.986], [3.726, 5.626, 17.708], [2.877, 8.484, 14.862]]}, "run_times": ["melt and quench of 2 cells with the learned potential PET-MAD, 64 runs (157 atoms): 2,213 to 6,063 s each on 4 vCPUs (AMD EPYC, Intel Xeon).", "r²SCAN relaxation, 122 runs (157 atoms): 121 to 1,077 s each on 16 vCPUs (AMD EPYC, Intel Xeon).", "HSE06 single point, 4 runs (157 atoms): 434 to 821 s each on 16 vCPUs (AMD EPYC, Intel Xeon)."]}